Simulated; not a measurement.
{"formula": "Cu3AuF8", "space_group": "P-1", "property": "magnetic ordering temperature, exchange couplings and magnons", "method": {"name": "r²SCAN+U (U = 3 eV on Cu) fit to collinear orders' energies, with a classical Monte Carlo", "program": "The DFT code and UppASD 6.0.2", "known_error": "Our tests had too few crystals with such spins to give its error."}, "notes": ["The couplings are from the energies of collinear orders, with the relaxed crystal held. 25 runs were made, in cells of up to 24 atoms. The k-meshes have 32 to 72 points.", "The Curie–Weiss temperature is much rougher than an ordering temperature, and can have the wrong sign where couplings compete.", "With the same couplings, quantum spins S would have mean-field and Curie–Weiss temperatures (S + 1)/S times as large as these classical ones.", "With a U the couplings and magnons may still be too strong. Classical spins order too low, which can hide that in the temperature.", "An element's sites are numbered as they come in the structure.", "The values leave out spin–orbit coupling.", "The remaining notes are on the crystal's structure and ground state.", "With spin–orbit coupling a gap in r²SCAN+U is usually too narrow, so it needn't be nearer the real one than the gap without.", "r²SCAN+U can choose the wrong magnetic order, or give one to a crystal that really has none.", "Where Cu is beyond divalent, the gap and the moments can be false: r²SCAN with a U gave both to LaCuO₃, whose films are paramagnetic metals (Wang et al., arXiv:2504.07369, 2025)."], "caution": "The crystal's structure or ground state is in some doubt; see the notes after the results.", "structure": {"cell": {"a": 5.392, "b": 5.345, "c": 5.976, "alpha": 105.6, "beta": 87.63, "gamma": 106.86}, "sites": [["Cu", "1a", 0, 0, 0], ["Cu", "2i", 0.2622, 0.5313, 0.8442], ["Au", "1f", -0.5, 0, 0.5], ["F", "2i", 0.1576, 0.7697, 0.1106], ["F", "2i", 0.2082, 0.7735, 0.6823], ["F", "2i", 0.3006, 0.2861, 0.5629], ["F", "2i", 0.3106, 0.2921, 0.0273]], "relaxed_in": "r²SCAN+U (U = 3 eV on Cu)", "starting_structure": "a calculated one from the Alexandria database"}, "values": {"neel_temperature_K": null}, "ground_state": {"method": "r²SCAN+U", "program": "dft", "energy_above_hull_meV_per_atom": 65, "magnetic_order": "antiferromagnetic"}, "notes_on_the_results": {"notes": ["Without a U, this fit gave KCuF₃ five times its measured temperature, so with spins on Cu none of the figures below is given as a value.", "They are fitted to E = −Σ J e·e over pairs of unit vectors, so a positive J favours parallel spins. There are 16 couplings, out to 5.3 Å, which take in those of longer bonds. Of the couplings, 4 are too small to tell from none, and taken as none. The fit has no separate term for 3 bonds within that reach, the shortest at 5.35 Å, so their couplings are either missing or taken in by others. The fit misses the energies by 0.02 meV per spin, where those energies span 23 meV per spin. The spins are Cu1 1.0, Cu2 1.0 and Au 1.0 μB, by the orders' net moments.", "The chief couplings in meV, each with the first atom's number of such neighbours and how their spins lie: Cu1–Cu2 +0.36 (2 at 3.14 Å, opposed), +0.19 (2 at 3.14 Å, opposed), +0.9 (2 at 4.03 Å, parallel); Cu2–Cu2 +0.30 (1 at 3.37 Å, opposed), −1.4 (1 at 4.74 Å, parallel), −0.31 (1 at 4.80 Å, opposed), −0.6 (1 at 4.97 Å, opposed); Cu2–Au −11.2 (1 at 3.56 Å, opposed), −10.2 (1 at 3.58 Å, opposed), +0.11 (1 at 4.07 Å, parallel); Cu1–Au +0.7 (2 at 3.94 Å, parallel), +0.22 (2 at 4.11 Å, opposed).", "All of one atom's couplings add up to: Cu1 +1.55, Cu2 +21.0, Au +43.9 meV. In such a sum each counts as positive where it favours this order. In the model, parallel spins lie 21 meV per spin above this order, with the structure held.", "In the model this order is stable against every small turn, so no spiral, canting or other order lies lower.", "In a classical Monte Carlo (UppASD) it orders at 29 K, against 116 K in mean field. Near its ordering temperature its more weakly coupled spins have lost most of their order, which loosens the ties among the rest. So that temperature is from a second Monte Carlo, on a larger sample that is shaped for the stiffness left there. It is only an estimate, and may be the temperature at which the order spreads across one of that sample's layers. The Curie–Weiss temperature is −77 K for these classical spins.", "Magnons, by UppASD's linear spin-wave theory without anisotropy: their band is 88 meV wide, and long waves travel at 4.2 km/s in the fastest direction and 0.96 in the slowest.", "The remaining notes are on the crystal's structure and ground state.", "The crystal's relaxation moved far from the starting structure.", "The ground state's band edges weren't searched for again with spin–orbit coupling, so its gap with that may be too wide.", "The crystal has moments on Au, which has no U, and in our tests on such compounds the gap in r²SCAN+U was typically a third of HSE06's."]}, "run_times": {"this_property": ["r²SCAN+U single point, 21 runs (24 atoms, spin-polarised): from 11 s to 22 s (both of those: 36 k-points) on 16 vCPUs (AMD EPYC), summing to 5.0 min.", "r²SCAN+U single point, 4 runs (12 atoms, 72 k-points, spin-polarised): 26 to 29 s each on 4 vCPUs (AMD EPYC), summing to 1.8 min.", "UppASD, classical Heisenberg Monte Carlo temperature scan with the model's ground state and spin waves (8 spins and 40 couplings per cell, supercells of some thousands of spins): 25 s on 16 vCPUs (Intel Xeon).", "UppASD, classical Heisenberg Monte Carlo temperature scan on a larger sample (a supercell of some tens of thousands of spins): 3.1 min on 16 vCPUs (Intel Xeon).", "Together these used 2.4 vCPU-hours."]}}